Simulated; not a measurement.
{"formula": "Ti4MoTe4", "space_group": "I4/m", "property": "band gap", "method": {"name": "HSE06, without phonons or spin–orbit coupling", "program": "dft", "known_error": "In our tests on 44 magnetic insulators of 3d metals, HSE06 missed the measured gap, mostly an edge of absorption, by 0.7 eV on average, and was usually too wide."}, "notes": ["Whether the gap is direct is judged in the zone of the magnetic cell, which is twice as large as the crystal's primitive cell and folds its bands.", "Spin–orbit coupling, which is left out, may narrow or close this gap.", "In our tests on 257 tellurides, it took 0.2 eV off the gap in the median, and up to 0.6.", "HSE06 can hold up moments and open a false gap in a compound that is really a metal, as many with one d electron or a mixed valence are.", "HSE06 with spin–orbit coupling isn't set up here for magnets."], "caution": "The crystal's structure or ground state is in some doubt; see the notes after the results.", "structure": {"cell": {"a": 10.106, "c": 4.054}, "sites": [["Ti", "8h", 0.3311, 0.4018, 0], ["Mo", "2a", 0, 0, 0], ["Te", "8h", 0.0697, 0.2748, 0]], "relaxed_in": "r²SCAN", "starting_structure": "a calculated one, made by putting other elements into a structure from the Materials Project or the Crystallography Open Database and relaxing it with the learned potential PET-OMat"}, "values": {"band_gap_eV": 0.07, "gap_type": "indirect", "least_direct_gap_eV": 0.22, "band_gap_with_spin_orbit_eV": null, "sizes_of_the_largest_moments_within_atomic_spheres_μB": {"Ti": 0.92}}, "ground_state": {"method": "r²SCAN", "program": "dft", "energy_above_hull_meV_per_atom": 0, "band_gap_eV": 0.0, "band_gap_with_spin_orbit_eV": 0.0, "magnetic_order": "antiferromagnetic"}, "notes_on_the_results": {"notes": ["The remaining notes are on the crystal's structure and ground state.", "Only some starts reach its moments, and DFT often gives such a metal moments that the real one lacks, so this one's may not be real."]}, "run_times": {"this_property": ["HSE06 single point with band energies, 5 runs (18 atoms, 48 k-points, spin-polarised): from 2.5 min (bands at 15 k-points) to 3.5 min (bands at 11 k-points) on 32 vCPUs (AMD EPYC), summing to 14 min.", "PBEsol+U single point, 2 runs (18 atoms, 8 k-points, spin-polarised): 22 to 37 s each on 4 vCPUs (AMD EPYC).", "PBEsol+U search for the lowest filling of the orbitals (18 atoms, 8 k-points, spin-polarised, light settings): 18 min on 4 vCPUs (AMD EPYC).", "Together these used 8.7 vCPU-hours."]}}